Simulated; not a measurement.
{"what": "The passage of one Ir atom through monolayer 1H-MoSe₂ with two neighbouring empty Se columns.", "series": ["Metals through monolayer 1H-MoSe₂ with two neighbouring empty Se columns (the metal changes)", "Ir through openings in monolayer 1H-MoSe₂ (the opening changes)"], "method": "Plane-wave PAW DFT in our DFT code, with a smooth cutoff about 570 eV, Gaussian smearing of 0.01 eV, a dipole correction and a search for lower electronic states at each minimum and top. Structures, and every value that names no other method, are from r²SCAN+rVV10 on Γ alone, at its own lattice constant. The values of HSE06+rVV10, rev-vdW-DF2, RPBE are single points at those structures, and not their own minima or saddles. HSE06's rVV10 has our DFT code's own fitted damping. RPBE has no dispersion. Each value under energies includes the change that r²SCAN+rVV10 gave on a Γ-centred 3×3 k-mesh. The periodic cell is neutral, with one guest, and the sheet free-standing, with no substrate, metal film or field. Energies are static, with no zero-point or thermal terms, and with collinear spin and no spin–orbit coupling.", "search": "The learned potential PET-MAD-S 1.6 proposed the structures: it dropped the atom on up to ten spots of each face (or of one, where they're alike) and put it at 16 random places in the sheet, all within 3.1 Å of the defect's middle, and relaxed 10 ways through, of which 1 had its minima relaxed in DFT. The minima and tops given here were then relaxed in r²SCAN+rVV10, with every atom free and the cell fixed, the tops by a climbing elastic band. The atom was also dropped into the widest channel, and straight over the potential's best landing, in r²SCAN+rVV10 itself. The path is the lowest over all those hops, which may be joined through copies by symmetry. Hops that looked far lower than the highest weren't climbed. No path was tried on which the atom stays behind in place of one of the sheet's, so a lower route may exist. The landings and the path were chosen on the coarser k-mesh. In choosing the deepest minimum, one more within 0.15 eV of the lowest was also compared on the finer one.", "lab_check": "The barriers are unchecked, as we found no measured one for a metal's passage through a known opening. Against related measurements, mostly on supported sheets or bulk crystals, r²SCAN+rVV10 missed two of our marks. Taking a top under the free atom's energy plus 0.3 eV as passable, it gave 4 of 5 reported outcomes (3 of them inferred with DFT's help), but not the only one that was blocked, Au at bilayer silica. For K on graphene it gave a binding 46% (0.46 eV) stronger, and a height just over 7% lower, than those on graphite, against marks of 25% and 7%. It met our marks on 6 bond lengths in graphene's holes (1.2% off on average; 4 are EXAFS fits of N-doped carbon powders) and on adatoms' sites and magnetism (5 of 6 right, but not Co's site).", "known_errors": "The search can miss a lower path or minimum. A second one, with other random starts and twice the effort, moved 5 of 58 random cases' barriers by over 0.1 eV: one down by 0.4 eV (53%), and four up by 8 to 14%. Another learned potential led DFT to a barrier over 0.1 eV lower in 2 of 27 (by 4 to 5%), and to such a deeper minimum in 1 of 28 (by 7% of its binding). Cells about twice as large moved 10 barriers by 0.05 eV on average (1.5% of their mean, but 45% of the smallest), and their binding energies by up to 7%, though the cases that depend most on the k-mesh weren't among them. In 4 cases VASP, on the same structures, differed by up to 0.02 eV in the barrier (at most 8%) and up to 0.13 eV in the binding energy (29% of that one).", "definitions": "A minimum counts if the guest has pulled none of the sheet's atoms from its place and lies within 3.9 Å of the defect's axis, or else only where no other was found. A landing is the lowest such one that an atom dropped from that side relaxed into, which can lie within the sheet, or at which the proposed paths stopped at over 2.2 Å from the middle on that side, if the way from there has the same top. A barrier is the path's top over that landing, so it leaves out the energy to get away again afterwards. The binding energy is the free atom's and the empty sheet's, less that of the deepest minimum that counts, which needn't lie on the path. A height is over the sheet's middle plane, as that lies about the atom. The solid metal is fcc Ir.", "empty_sheet": {"cell": "Mo27Se50", "unstrained_lattice_constant_A": 3.304, "faces_are_alike": true, "widest_straight_channel_radius_to_the_nuclei_A": 2.0, "cell_moment_muB": {"r²SCAN+rVV10": 0.0, "HSE06+rVV10": 0.0, "rev-vdW-DF2": 0.0, "RPBE": 0.0}, "highest_filled_and_lowest_empty_level_from_the_upper_vacuum_eV": {"r²SCAN+rVV10": [-5.41, -4.77], "HSE06+rVV10": [-5.7, -4.52]}, "about": "This is the lowest form that was found from starts near the plain cut. One whose atoms have hopped to other sites could be lower.", "largest_move_as_the_opening_relaxed_A": 1.86}, "free_atom_moment_muB": {"r²SCAN+rVV10": 3.0, "HSE06+rVV10": 3.0, "rev-vdW-DF2": 3.0, "RPBE": 3.0}, "outcome": "In r²SCAN+rVV10 the opening holds the atom 3.7 eV more tightly than the perfect sheet does, so getting away costs more than passing.", "energies": {"barrier_from_above_eV": {"r²SCAN+rVV10": 0.58, "HSE06+rVV10": 0.64, "rev-vdW-DF2": 0.41, "RPBE": 0.56}, "binding_energy_eV": {"r²SCAN+rVV10": 6.62, "HSE06+rVV10": 6.46, "rev-vdW-DF2": 6.78, "RPBE": 5.53}, "top_over_the_free_atom_eV": {"r²SCAN+rVV10": -6.04, "HSE06+rVV10": -5.82, "rev-vdW-DF2": -6.37, "RPBE": -4.97}, "deepest_minimum_over_the_solid_metal_eV": {"r²SCAN+rVV10": 0.97}, "top_over_the_solid_metal_eV": {"r²SCAN+rVV10": 1.54}, "deepest_minimum_over_an_adatom_on_the_perfect_sheet_eV": {"r²SCAN+rVV10": -3.72, "HSE06+rVV10": -3.66, "rev-vdW-DF2": -3.62, "RPBE": -3.34}, "top_over_an_adatom_on_the_perfect_sheet_eV": {"r²SCAN+rVV10": -3.14, "HSE06+rVV10": -3.02, "rev-vdW-DF2": -3.21, "RPBE": -2.78}}, "agreement": {"barrier_from_above": "The 4 functionals span 0.23 eV (40% of r²SCAN+rVV10's value), and agree on the sign.", "binding_energy": "The 4 functionals span 1.25 eV (19% of r²SCAN+rVV10's value), and agree on the sign.", "top_over_the_free_atom": "The 4 functionals span 1.40 eV (23% of r²SCAN+rVV10's value), and agree on the sign."}, "rates": {"about": "log₁₀ of the passages a second of an atom at the upper landing, by Arrhenius's law with an assumed, and not calculated, attempt frequency of 10¹³ per second. It leaves out getting away on the far side, and the atom's leaving by easier ways.", "at_100_C": {"r²SCAN+rVV10": 5.2, "HSE06+rVV10": 4.4, "rev-vdW-DF2": 7.5, "RPBE": 5.4, "spread_in_decades": 3.1}, "at_400_C": {"r²SCAN+rVV10": 8.7, "HSE06+rVV10": 8.2, "rev-vdW-DF2": 9.9, "RPBE": 8.8, "spread_in_decades": 1.7}}, "landing_from_above": {"height_A": 1.25, "nearest_neighbours_A": {"Mo": [2.37, 2.48, 3.04], "Se": [2.53, 2.54, 2.56]}, "guest_hirshfeld_moment_muB": 0.22, "guest_bader_charge_e": -0.39, "largest_move_of_a_sheet_atom_A": 0.24, "cell_moment_muB": {"r²SCAN+rVV10": 1.0, "HSE06+rVV10": 1.0, "rev-vdW-DF2": 1.0, "RPBE": 1.0}, "highest_filled_and_lowest_empty_level_from_the_upper_vacuum_eV": {"r²SCAN+rVV10": [-5.25, -4.84], "HSE06+rVV10": [-5.55, -4.69]}}, "top_of_the_path": {"height_A": 0.41, "nearest_neighbours_A": {"Mo": [2.27, 2.47, 2.61], "Se": [2.57]}, "guest_hirshfeld_moment_muB": 0.14, "guest_bader_charge_e": -0.43, "largest_move_of_a_sheet_atom_A": 0.35, "cell_moment_muB": {"r²SCAN+rVV10": 1.0, "HSE06+rVV10": 1.0, "rev-vdW-DF2": 1.0, "RPBE": 1.0}, "highest_filled_and_lowest_empty_level_from_the_upper_vacuum_eV": {"r²SCAN+rVV10": [-5.28, -4.96], "HSE06+rVV10": [-5.6, -4.92]}, "energy_of_bending_the_sheet_alone_eV": 0.67}, "path": {"about": "From above to below, in r²SCAN+rVV10, without the finer mesh. Energies count from the landing from above, and the images' include the smearing's entropy.", "steps": [{"minimum_eV": 0.0, "height_A": 1.25, "nearest_neighbours_A": {"Mo": [2.37, 2.48, 3.04], "Se": [2.53, 2.54, 2.56]}}, {"hop": "a copy of another by symmetry", "top_eV": 0.56, "images_height_A": [1.25, 1.19, 0.91, 0.41, -0.0], "images_eV": [0.0, 0.24, 0.36, 0.56, 0.34], "images_cell_moment_muB": [1.0, 1.0, 1.0, 1.0, 1.0]}, {"minimum_eV": 0.34, "height_A": 0.0, "nearest_neighbours_A": {"Mo": [2.3, 2.37, 2.65], "Se": [2.56, 2.56]}}, {"hop": "climbed", "top_eV": 0.56, "images_height_A": [0.0, -0.41, -0.91, -1.19, -1.25], "images_eV": [0.34, 0.56, 0.36, 0.24, 0.0], "images_cell_moment_muB": [1.0, 1.0, 1.0, 1.0, 1.0]}, {"minimum_eV": 0.0, "height_A": -1.25, "nearest_neighbours_A": {"Mo": [2.37, 2.48, 3.04], "Se": [2.53, 2.54, 2.56]}}], "crosses_this_far_from_the_axis_A": 2.7}, "structures": {"about": "Cartesian positions in Å, from r²SCAN+rVV10, of the guest and of 24 of the sheet's atoms about its way.", "cell": [[14.866, 8.583, 0.0], [-14.866, 8.583, 0.0], [0.0, 0.0, 17.0]], "empty": ["Mo 4.09 -3.28 0.00", "Mo 2.14 -0.85 0.00", "Se 3.93 -1.35 1.68", "Se 3.93 -1.35 -1.68", "Mo 5.65 -0.39 0.00", "Mo -0.38 -0.86 0.00", "Mo -2.23 2.57 0.00", "Se -2.41 4.35 1.70", "Se -2.41 4.35 -1.70", "Mo 0.11 2.32 0.00", "Se 0.83 0.56 1.72", "Se 0.83 0.56 -1.72", "Mo -0.78 5.26 0.00", "Se 0.81 4.11 1.64", "Se 0.81 4.11 -1.64", "Mo 4.16 2.47 0.00", "Se 5.73 1.48 1.66", "Se 5.73 1.48 -1.66", "Mo 2.55 5.16 0.00", "Se 4.18 4.30 1.67", "Se 4.18 4.30 -1.67", "Mo 0.88 -3.24 0.00", "Se -2.21 -1.35 1.67", "Se -2.21 -1.35 -1.67"], "landing_from_above": ["Ir 3.25 0.87 1.28", "Mo 4.07 -3.34 -0.04", "Mo 2.18 -0.90 -0.09", "Se 4.00 -1.54 1.74", "Se 4.00 -1.41 -1.71", "Mo 5.70 -0.49 0.08", "Mo -0.34 -0.90 -0.01", "Mo -2.21 2.56 -0.01", "Se -2.39 4.34 1.69", "Se -2.40 4.35 -1.71", "Mo 0.13 2.30 -0.03", "Se 0.79 0.63 1.79", "Se 0.82 0.50 -1.76", "Mo -0.77 5.26 -0.01", "Se 0.85 4.12 1.60", "Se 0.86 4.11 -1.63", "Mo 4.17 2.69 0.07", "Se 5.67 1.46 1.80", "Se 5.68 1.48 -1.57", "Mo 2.57 5.23 0.00", "Se 4.20 4.47 1.73", "Se 4.16 4.40 -1.76", "Mo 0.84 -3.28 -0.01", "Se -2.19 -1.35 1.67", "Se -2.20 -1.38 -1.66"], "top_of_the_path": ["Ir 2.37 1.60 0.42", "Mo 4.08 -3.28 -0.01", "Mo 2.20 -0.81 -0.06", "Se 3.96 -1.33 1.65", "Se 4.00 -1.33 -1.70", "Mo 5.73 -0.40 0.03", "Mo -0.38 -0.94 -0.03", "Mo -2.39 2.62 -0.04", "Se -2.44 4.38 1.70", "Se -2.45 4.41 -1.74", "Mo -0.11 2.27 -0.04", "Se 0.50 0.53 1.83", "Se 0.64 0.51 -1.78", "Mo -0.81 5.25 -0.01", "Se 0.81 4.04 1.60", "Se 0.79 4.10 -1.63", "Mo 4.40 2.57 0.15", "Se 5.89 1.45 1.77", "Se 5.79 1.48 -1.63", "Mo 2.55 5.16 0.02", "Se 4.22 4.41 1.78", "Se 4.20 4.31 -1.65", "Mo 0.86 -3.27 -0.01", "Se -2.24 -1.39 1.64", "Se -2.24 -1.39 -1.68"]}, "run_times": ["relaxation with r²SCAN+rVV10 in our DFT code (3 atoms): 7 s on 8 vCPUs (AMD EPYC).", "starting structures, relaxed by the learned potential PET-MAD-S 1.6 (77 atoms): 75 s on 4 vCPUs (AMD EPYC).", "r²SCAN+rVV10 relaxations in our DFT code, with searches for lower electronic states, 33 runs (77 to 78 atoms): 185 to 2,052 s each on 16 vCPUs (AMD EPYC, Intel Xeon).", "a search for resting places and paths, by the learned potential PET-MAD-S 1.6 (78 atoms): 2,019 s on 8 vCPUs (AMD EPYC).", "r²SCAN+rVV10 climbing elastic band in our DFT code, with a search for lower electronic states at its top, 3 runs (78 atoms): 2,175 to 2,448 s each on 16 vCPUs (AMD EPYC).", "single points in our DFT code, with searches for lower electronic states, by r²SCAN+rVV10, rev-vdW-DF2, RPBE, 5 runs (1 to 78 atoms): 139 to 1,943 s each on 16 vCPUs (AMD EPYC, Intel Xeon 6975P-C).", "HSE06+rVV10 single point in our DFT code, started from r²SCAN+rVV10's, with searches for lower electronic states, 4 runs (1 to 78 atoms): 32 to 116 s each on one H200.", "single points in our DFT code, with searches for lower electronic states, by r²SCAN+rVV10 (77 atoms): 497 s on 16 vCPUs (AMD EPYC).", "r²SCAN+rVV10 relaxation of the solid metal in our DFT code (1 atoms): 9 s on 8 vCPUs (AMD EPYC)."]}